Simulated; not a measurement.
{"formula": "MnAuSn", "space_group": "F-43m", "property": "relaxed structure and formation energy", "method": {"name": "r²SCAN", "program": "our DFT code", "known_error": "On magnetic metals in our tests, it missed measured formation enthalpies by 0.08 eV per atom and volumes by 2% on average. Its competing phases and elements may have used one too. Put on one zero, their energies agreed within 0.13 meV per atom in nine of ten, but about one magnetic run in fifty ended in another state."}, "notes": ["A learned potential took the relaxation's first steps, and DFT finished it. No distortion of lower symmetry was looked for, except any that an order of spins or orbitals brings, so the crystal may be unstable against one.", "The values with spin–orbit coupling rest on a further run, with no atom moved and the spins started along c. All the others leave it out. In our tests on six compounds, our DFT code and VASP differed by 0.01 eV per atom on average in the coupling's effect on the formation energy.", "The hull is built from a list of measured and predicted phases of these elements, in the same method. Most of those were relaxed by a learned potential and then loosely by DFT, which in a few left the potential's cell as it was.", "In our tests the cohesive energies of 22 transition metals missed by 0.4 eV per atom on average, and a compound carries its elements' errors in proportion.", "The states at the Fermi level are averaged over about 0.1 eV.", "The formation energy is relative to antiferromagnetic δ-Mn (lower in r²SCAN than its usual form), fcc Au and grey Sn.", "Our list of phases has no other structure of this formula, so none was compared.", "r²SCAN puts grey tin, the reference for Sn, about 0.1 eV per atom too far below white tin, the metal (against the real difference in Mehl et al., arXiv:2010.07168). So a metal's formation energy can be about 0.1 eV too high for each Sn atom, as our fit to measured intermetallics also finds, with a wide scatter. That changes its energy above the hull only where elemental Sn is a competing phase.", "r²SCAN can give a metal moments that are too large, or that the real one lacks, and can choose the wrong order.", "r²SCAN's large moments on Mn made several metals' volumes over 5% too large in our tests."], "values": {"formation_energy_eV_per_atom": -0.258, "energy_above_hull_meV_per_atom": 0, "cohesive_energy_eV_per_atom": 3.56, "band_gap_eV": 0.0, "states_at_fermi_level_per_eV_per_atom": 0.28, "unenhanced_sommerfeld_coefficient_mJ_per_K2_per_mol_of_atoms": 0.65, "density_g_per_cm3": 9.64, "volume_Å3_per_atom": 21.28, "magnetic_order": "ferromagnetic", "kind_of_order_is_decided_in_this_method": true, "net_moment_μB_per_formula_unit": 4.21, "formation_energy_with_spin_orbit_eV_per_atom": -0.283, "band_gap_with_spin_orbit_eV": 0.0, "states_at_fermi_level_with_spin_orbit_per_eV_per_atom": 0.28, "dimensions_of_bonding": 3, "is_polar": false, "nearest_neighbours_Å": {"Au–Sn": 2.75, "Mn–Au": 2.75}, "neighbours": {"Mn": "4 Au at 2.75 Å and 6 Sn at 3.17 Å", "Au": "4 Mn at 2.75 Å and 4 Sn at 2.75 Å", "Sn": "4 Au at 2.75 Å and 6 Mn at 3.17 Å"}, "lowest_mixture_of_other_formulas": [{"formula": "MnAu", "space_group": "P4/mmm", "share_of_atoms": 0.667, "formation_energy_eV_per_atom": -0.345, "structure_is_from": "the Materials Project"}, {"formula": "Sn", "share_of_atoms": 0.333}], "energy_above_that_mixture_meV_per_atom": -28}, "measured": ["The measured magnetic order is ferromagnetic (quoted by Pan et al., Materials, 2019).", "The measured Curie temperature is 570 K (quoted by Pan et al., Materials, 2019).", "A real order can be non-collinear, or repeat over a longer distance than any of the few arrangements that are calculated.", "Measured: saturation moment per atom 1.267 μB (saturation magnetisation)."], "structure": {"cell": {"a": 6.344}, "sites": [["Mn", "4a", 0, 0, 0], ["Au", "4c", 0.25, 0.25, 0.25], ["Sn", "4b", 0.5, 0.5, 0.5]], "relaxed_in": "r²SCAN", "before_relaxation": {"source": "a calculated one from the Materials Project", "space_group": "F-43m", "cell": {"a": 6.383}, "sites": [["Mn", "4a", 0, 0, 0], ["Au", "4c", 0.25, 0.25, 0.25], ["Sn", "4b", 0.5, 0.5, 0.5]]}}, "notes_on_the_results": {"notes": ["The relaxed crystal is itself among the listed phases, one from the Materials Project, and the Materials Project or the COD lists a sample in its space group."]}, "run_times": {"relaxation_and_ground_state": ["Our DFT code, r²SCAN single point, 8 runs (spin-polarised): from 5 s (3 atoms, 5×5×5 k-mesh) to 42 s (12 atoms, 216 k-points, light settings) on 4 vCPUs, summing to 2.0 min.", "Our DFT code, r²SCAN single point (12 atoms, 256 k-points, spin-polarised, light settings): 11 s on 16 vCPUs (AMD EPYC).", "Our DFT code, r²SCAN relaxation (3 atoms, 9×9×9 k-mesh, spin-polarised, 5 steps): 12 s on 4 vCPUs (Intel Xeon).", "Our DFT code, r²SCAN relaxation, 2 runs (spin-polarised): 8 s (3 atoms, 15×15×15 k-mesh, 4 steps) and 11 s (6 atoms, 294 k-points, 5 steps) on 16 vCPUs (AMD EPYC).", "Our DFT code, r²SCAN single point with band energies (3 atoms, 15×15×15 k-mesh, bands at 132 k-points, spin-polarised): 16 s on 4 vCPUs (AMD EPYC).", "Our DFT code, r²SCAN single point with density of states (3 atoms, 13×13×13 k-mesh, spin-polarised): 11 s on 4 vCPUs (AMD EPYC).", "Our DFT code, r²SCAN+SOC single point with density of states (3 atoms, 13×13×13 k-mesh): 63 s on 16 vCPUs (AMD EPYC).", "Together these used 35 vCPU-minutes."]}}